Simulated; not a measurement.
{"defect": "F in place of O", "place": "2.4 Å from the electrode's outer plane at interface 1", "stack": "monoclinic HfO₂(010) between Pt(111) electrodes", "series": ["F in place of O, in a stack of monoclinic HfO₂(010) between Pt(111) electrodes, by its depth", "Impurities in place of O at interface 1, in a stack of monoclinic HfO₂(010) between Pt(111) electrodes, by the element", "F in place of O at the interface, for monoclinic HfO₂ between electrodes, by the electrode"], "model": "The clean cell has 248 atoms and an area of 107 Å², with sides of 11.0 and 10.2 Å. It repeats the electrode and the oxide with no vacuum, so it's a shorted capacitor with two interfaces, whose outer planes of metal are 21.2 Å apart. The electrode is 5 atomic planes of fcc Pt(111). It's strained by +2.0% and −2.7% in the plane, to fit the oxide, which has r²SCAN's lattice. The oxide has its exact formula, with no further oxygen for the electrode. From interface 1 to 2, its planes of 8 cations have 8, 16, 16, 16, 16, 16, 16 and 8 O atoms before, between and after them. The learned potential PET-MAD annealed its faces from 2200 K, with springs that kept the electrode whole and the layers from mixing. r²SCAN took the lowest of 3 such stacks, tried 28 local disturbances on it (none of the last round lowered it by over 0.06 eV), and relaxed its atoms and period. It is one model, and a real interface has many structures.", "method": "Plane-wave PAW DFT, with waves that fade out about a cutoff of 510 eV and end at 561, a shifted 2×2×1 k-mesh and 0.2 eV of Gaussian smearing, extrapolated to none. The meta-GGA r²SCAN relaxed all the atoms. The screened hybrid HSE06, the meta-GGA LAK and the GGA PBEsol are single points on its structures. Each functional's last run had a search for lower electronic states, and a free spin unless a note says otherwise. A hybrid gives the oxide the widest gap of these, and is the least suited to the metal. The learned potential PET-MAD relaxed 13 starts at this site. r²SCAN relaxed 3 of the resulting forms. Before r²SCAN's lowest form was chosen, another learned potential relaxed 64 distortions of the best so far, and r²SCAN relaxed 1 of the new forms that it gave. The lattice is the clean stack's. Every formation energy includes r²SCAN's step to a 4×4×1 mesh, which is −0.01 eV. The oxide's band edges are its bulk's in the same functional, lined up by the potential at its inner atoms. The cell is neutral, so any charge on the defect comes from the electrodes, whose Fermi level sets it. Every value is for this cell's 9.4 × 10¹³ defects per cm², with no correction to a lone defect. Inside the oxide that density favours smaller charges, lowers a positive defect's levels and raises a negative one's. No value has vibrations or temperature.", "known_errors": "Against 10 measured barriers for electrons, in stacks with stoichiometric interfaces, HSE06 was 1.34 eV off on average (42% of their size), mostly too low. That failed our check, as it did no better between like cases than predicting no change. Against 8 measured barriers for electrons, in stacks with oxidised interfaces, HSE06 was 0.80 eV off on average (25% of their size), mostly too low. That failed our check, as it did no better between like cases than predicting no change. A defect's shift of the barrier had the measured sign in 9 of 9 cases in HSE06, as a median over sites, though 7 of those medians were under 0.1 eV. No formation energy or size of a shift was checked. Where this model's barriers differ from a real gate's, a defect inside the oxide can take another charge there, and its energy differs by about its charge times that. In r²SCAN, doubling the cell's area (at one k-point) lowered the formation energies of charged defects inside the oxide by 0.07 to 0.21 eV in HfO₂ (four cases, averaging 3.5% of their mean size) and by 0.4 to 0.5 eV in SiO₂ (three, 23%). It moved two in amorphous Al₂O₃ by −0.1 and +0.7 eV, the second of which had rebuilt the small cell's glass, and two at an interface by up to 0.06 eV. A harder search, from other random starts, agreed within 0.02 eV in 22 of 23 sampled cases, and lowered one O vacancy in a glass by 1.4 eV (23%). Both used only PET-MAD. Further starts from another learned potential lowered 5 of 50 cases by over 0.1 eV, by a median of 0.4 eV (19%) and up to 4.8, and the method says whether this case had those. No search annealed, so a lower form can still be missed, above all in a glass.", "notes": ["With a free spin HSE06 makes a false magnet of this electrode (0.34 μB on its average atom), so its values here have no spin.", "With a free spin LAK makes a false magnet of this electrode (0.29 μB on its average atom), so its values here have no spin."], "conventions": "A formation energy exchanges atoms with F₂ molecules and O₂ molecules. Edges and peaks count from the Fermi level, and the near atoms' places from the defect, with z rising through the oxide from interface 1 to 2. The barrier runs from the Fermi level to the oxide's conduction edge. The bands' shift fades towards a far electrode because the two are shorted. The barrier's shift follows that of the bands back to the nearer interface, and a positive one raises the electrode's effective work function. A peak is one in the density of Kohn–Sham states on the oxide's atoms near the defect, between −5 and +2.8 eV, and isn't a charge transition level. An orbital of both spins that lay wholly on those atoms would count as two states.", "the_site_in_the_clean_stack_in_r²SCAN": [{"atom": "O85", "bonds_angstrom": ["Hf 2.05", "Pt 2.14", "Hf 2.18"], "bader_charge": -1.18}], "formation_energy_eV": {"HSE06": -1.19, "LAK": -1.29, "r²SCAN": -1.16, "PBEsol": -0.94}, "electron_barrier_of_the_clean_interface_eV": {"HSE06": 2.74, "LAK": 2.38, "r²SCAN": 2.26, "PBEsol": 1.93}, "shift_of_that_barrier_eV": {"HSE06": -0.14, "LAK": -0.14, "r²SCAN": -0.13, "PBEsol": -0.12}, "agreement_of_the_functionals": {"formation_energy": "the same sign in all, with a spread of 0.35 eV, or 31% of its mean size", "shift_of_the_barrier": "the same sign in all, with a spread of 0.02 eV, or 15% of its mean size"}, "relaxed_structure": {"r²SCAN": {"bonds_angstrom": {"F249": {"Hf93": 2.11, "Hf92": 2.35}}, "largest_move_of_a_host_atom_angstrom": {"within 5 Å": 0.32, "beyond": 0.13}, "near_atoms_angstrom": {"F249": [0.0, 0.0, 0.0], "Hf93": [0.31, -1.97, 0.68], "Hf92": [-1.39, 1.88, 0.22], "O109": [0.13, -0.93, 2.36], "O100": [-2.14, 0.38, 1.39], "Pt73": [0.25, -0.64, -2.56], "O103": [0.12, 2.08, 1.76], "O81": [-1.24, -2.58, -0.52], "Pt70": [-1.08, 1.71, -2.47], "O107": [2.41, 1.03, 1.82], "Pt74": [1.7, 1.72, -2.1], "O97": [2.34, -1.91, 1.22], "Hf94": [1.93, 2.6, 0.57], "Hf119": [0.93, 0.72, 3.28], "O82": [0.13, 3.63, -0.21], "Hf114": [-1.94, -0.99, 2.91], "O101": [-1.44, -2.79, 1.83]}}}, "other_minima_without_the_electronic_search": {"r²SCAN": [{"eV_higher": 0.18, "bonded_to": "two Hf"}, {"eV_higher": 0.59, "bonded_to": "two Hf"}]}, "electrons": {"HSE06": {"oxide_edges_nearest_the_defect_in_the_clean_stack_eV": {"valence": -2.94, "conduction": 2.74}, "those_edges_as_the_layer_of_defects_shifts_them_eV": {"valence": -3.04, "conduction": 2.64}, "peaks_that_it_adds_in_that_gap": "none found", "bader_electrons_gained_by_the_electrode": 0.37, "bader_charges": {"F249": -0.82, "Hf93": 2.72, "Hf92": 2.67}, "their_changes_from_the_clean_stack": {"Hf93": 0.03, "Hf92": 0.0}, "shift_of_the_oxide's_bands_eV_by_distance_from_that_interface": {"5 Å": -0.1, "8 Å": -0.09, "11 Å": -0.07, "14 Å": -0.04, "17 Å": -0.02}}, "LAK": {"oxide_edges_nearest_the_defect_in_the_clean_stack_eV": {"valence": -2.42, "conduction": 2.38}, "those_edges_as_the_layer_of_defects_shifts_them_eV": {"valence": -2.52, "conduction": 2.29}, "peaks_that_it_adds_in_that_gap": "none found", "bader_electrons_gained_by_the_electrode": 0.38, "bader_charges": {"F249": -0.82, "Hf93": 2.71, "Hf92": 2.66}, "their_changes_from_the_clean_stack": {"Hf93": 0.03, "Hf92": 0.0}, "shift_of_the_oxide's_bands_eV_by_distance_from_that_interface": {"5 Å": -0.1, "8 Å": -0.09, "11 Å": -0.07, "14 Å": -0.04, "17 Å": -0.02}}, "r²SCAN": {"oxide_edges_nearest_the_defect_in_the_clean_stack_eV": {"valence": -2.33, "conduction": 2.26}, "those_edges_as_the_layer_of_defects_shifts_them_eV": {"valence": -2.42, "conduction": 2.17}, "peaks_that_it_adds_in_that_gap": "none found", "bader_electrons_gained_by_the_electrode": 0.36, "bader_charges": {"F249": -0.8, "Hf93": 2.67, "Hf92": 2.61}, "their_changes_from_the_clean_stack": {"Hf93": 0.03, "Hf92": 0.0}, "spin_on_the_near_atoms_muB": 0.0, "shift_of_the_oxide's_bands_eV_by_distance_from_that_interface": {"5 Å": -0.09, "8 Å": -0.08, "11 Å": -0.07, "14 Å": -0.04, "17 Å": -0.02}}, "PBEsol": {"oxide_edges_nearest_the_defect_in_the_clean_stack_eV": {"valence": -2.05, "conduction": 1.92}, "those_edges_as_the_layer_of_defects_shifts_them_eV": {"valence": -2.13, "conduction": 1.84}, "peaks_that_it_adds_in_that_gap": "none found", "bader_electrons_gained_by_the_electrode": 0.33, "bader_charges": {"F249": -0.78, "Hf93": 2.55, "Hf92": 2.5}, "their_changes_from_the_clean_stack": {"Hf93": 0.04, "Hf92": 0.0}, "spin_on_the_near_atoms_muB": 0.0, "shift_of_the_oxide's_bands_eV_by_distance_from_that_interface": {"5 Å": -0.08, "8 Å": -0.07, "11 Å": -0.06, "14 Å": -0.04, "17 Å": -0.02}}}, "run_times": ["search of the defect's forms with the learned potential PET-MAD (248 atoms): 261 s on 16 vCPUs (AMD EPYC).", "relaxation with r²SCAN, 5 runs (248 atoms): 144 to 706 s each on 16 vCPUs (AMD EPYC, Intel Xeon).", "single point with r²SCAN, 4 runs (248 atoms): 320 to 2,314 s each on 32 vCPUs (AMD EPYC, Intel Xeon).", "relaxations with a learned potential, and not DFT (248 atoms): 7 s on one shared H100.", "single point with HSE06, 3 runs (248 atoms): 95 to 614 s each on one H200.", "single point with LAK (248 atoms): 2,996 s on 32 vCPUs (AMD EPYC).", "single point with LAK, 2 runs (248 atoms): 590 to 783 s each on 16 vCPUs (AMD EPYC, Intel Xeon).", "single point with PBEsol, 2 runs (248 atoms): 451 to 1,171 s each on 32 vCPUs (AMD EPYC, Intel Xeon)."]}